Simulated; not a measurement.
{"formula": "VMnAl", "space_group": "P3m1", "property": "magnetic ground state among collinear orders", "method": {"name": "r²SCAN", "program": "dft", "known_error": "On metals of V to Ni other than oxides and halides in our tests, it told rightly whether a magnet has a net moment or is an antiferromagnet in 82 of 96, made strong magnets' net moments 14% too large on average, and gave moments to 13 of 22 that have no magnetic order. Its competing phases and elements may have used any of our builds. Put on one zero, their energies agreed within 0.13 meV per atom in nine of ten, but about one magnetic run in fifty ended in another state."}, "notes": ["The moments are spins alone, and a site's is that within a sphere whose radius is about 0.4 of its atom's shortest bond.", "Plain r²SCAN's moments in the antiferromagnetic metals that we tested were about right where the measured ones are large, but 1 to 2 μB too high where those are about 2 μB or less. Plain r²SCAN also gives moments, small or large, to many metals that have no magnetic order.", "r²SCAN's large moments on V made several metals' volumes over 5% too large in our tests."], "caution": "Some of these results are doubtful; see the notes after them.", "structure": {"cell": {"a": 4.244, "c": 2.638}, "sites": [["V", "1a", 0, 0, 0], ["Mn", "1b", "1/3", "2/3", 0.2546], ["Al", "1c", "2/3", "1/3", 0.5919]], "relaxed_in": "r²SCAN", "starting_structure": "a calculated one from the Alexandria database"}, "values": {"magnetic_order": "antiferromagnetic", "kind_of_order_is_decided_in_this_method": true, "net_moment_μB_per_formula_unit": 0.0, "site_moments_μB": {"V": [1.68, -1.68], "Mn": [2.89, -2.89]}, "list_of_orders": [{"order": "the ground state's order (spins opposed in all of the Mn–V pairs at 2.53 Å and all of the V–V pairs at 2.64 Å)", "energy_meV_per_magnetic_atom": -104}, {"order": "spins opposed in all of the Mn–V pairs at 2.53 Å and half of the V–V pairs at 2.64 Å", "energy_meV_per_magnetic_atom": -30}, {"order": "Mn opposed to V (spins opposed in all of the Mn–V pairs at 2.53 Å and none of the V–V pairs at 2.64 Å)", "energy_meV_per_magnetic_atom": 0}]}, "ground_state": {"method": "r²SCAN", "program": "dft", "energy_above_hull_meV_per_atom": 41}, "notes_on_the_results": {"notes": ["By their coarse meshes of k-points, the list's energies can be several meV off.", "Another structure of this formula, one from OQMD in space group I4mm, lies 10 meV per atom below the crystal.", "Spins are opposed in all of the Mn–V pairs at 2.54 Å and in all of the Mn–Mn pairs at 2.64 Å.", "This is the lowest state found from 15 collinear starts. The list's distances and energies, per V or Mn atom, are from rougher runs with fewer k-points, on the structure relaxed from parallel spins. With the two compared states relaxed and with the full k-points, this state lies 107 meV per V or Mn atom below the state that parallel spins led to. Some spins of a parallel start turned over by themselves, so there is no relaxed parallel state to compare with. The list leaves out further states, from +86 up."]}}